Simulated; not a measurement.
{"formula": "InSiS3", "space_group": "P-31m", "property": "one free layer's structure and bands, and the energy to peel it off the crystal", "method": {"name": "r²SCAN+rVV10, with HSE06 for the gap that is marked so", "program": "dft", "known_error": "In our tests its exfoliation energies lay within the wide scatter of measurements for three crystals and 35% under the one measurement for a fourth, the gaps of 11 monolayers were on average a fifth narrower than tunnelling spectra give on a substrate (which itself narrows them), and the ionisation energies of three dichalcogenides were within 0.15 eV of the usual values on a substrate, so that with the narrow gaps their affinities came out 0.4 to 0.6 eV too large, while wide-gap BN's ionisation energy was 1.5 eV too small. Those tests were all without HSE06."}, "notes": ["The layer's values leave out spin–orbit coupling.", "The shortest contact between the crystal's layers is S–S.", "The layer was relaxed with about 14 Å of vacuum between its images, keeping its symmetry, and wasn't tested for distortions or unstable vibrations. Its cell is converged to about 0.3% by its stress, with any steps made between relaxations in fixed cells.", "The space group and the ground state are the bulk crystal's, as are the sizes of the errors in the later notes, though their warnings about the method hold for the layer too.", "The remaining notes are on the crystal's structure and ground state.", "The gap in r²SCAN+rVV10 is typically 20 to 30% too narrow, by our tests."], "caution": "Some of these results are doubtful; see the notes after them.", "structure": {"free_layer": {"layer_group_in_its_standard_setting": "p-31m", "cell": {"a": 6.209, "b": 6.209, "gamma": 120.0}, "columns": ["element", "x", "y", "height_Å"], "atoms": [["In", 0.3333, 0.6667, 0.0], ["In", 0.6667, 0.3333, 0.0], ["Si", 0.0, 0.0, -1.127], ["Si", 0.0, 0.0, 1.127], ["S", 0.0, 0.3324, -1.678], ["S", 0.3324, 0.0, -1.678], ["S", 0.6676, 0.6676, -1.678], ["S", 0.0, 0.6676, 1.678], ["S", 0.3324, 0.3324, 1.678], ["S", 0.6676, 0.0, 1.678]], "relaxed_in": "r²SCAN+rVV10"}, "bulk_crystal": {"cell": {"a": 6.209, "c": 6.546}, "sites": [["In", "2c", "1/3", "2/3", 0], ["Si", "2e", 0, 0, 0.1721], ["S", "6k", 0.3324, 0, 0.2568]], "relaxed_in": "r²SCAN+rVV10", "starting_structure": "a calculated one from the Alexandria database"}}, "values": {"exfoliation_energy_meV_per_Å2": 15.6, "exfoliation_energy_meV_per_atom": 52, "exfoliation_energy_from_a_better_stacking_meV_per_Å2": 16.6, "layer_band_gap_eV": 2.38, "layer_gap_is_direct": null, "layer_least_direct_gap_eV": 2.48, "layer_least_direct_gap_at": "M", "layer_band_gap_hse06_eV": 2.87, "layer_ionisation_energy_eV": 6.61, "layer_electron_affinity_eV": 4.23, "layer_magnetic_order": "none", "layer_thickness_between_outermost_nuclei_Å": 3.36, "layer_strain_when_freed_percent": 0.0, "layer_spacing_in_the_crystal_Å": 6.55, "shortest_contact_between_layers_Å": 3.79}, "ground_state": {"method": "r²SCAN+rVV10", "program": "dft", "energy_above_hull_meV_per_atom": 0, "magnetic_order": "none"}, "notes_on_the_results": {"notes": ["By an estimate from runs of rigid layers, the crystal would gain 1.0 meV/Å² by sliding its layers to another stacking.", "The layer's gap comes out indirect, with its valence top at M and its conduction bottom at Γ, but by under 0.1 eV, too little for the method to settle.", "In HSE06, by the DFT code, at the same positions and without spin–orbit coupling, the layer's gap is 2.87 eV, indirect by 0.15 eV. The crystal's gap in HSE06 is 2.11 eV."]}, "run_times": {"this_property": ["r²SCAN+rVV10 single point, 8 runs (10 atoms): from 7 s to 20 s (both of those: 80 k-points) on 4 vCPUs, summing to 1.9 min.", "r²SCAN+rVV10 relaxation in a fixed cell (10 atoms, 16 k-points, cell with vacuum, 3 steps): 17 s on 4 vCPUs (AMD EPYC).", "r²SCAN+rVV10 single point with band energies (10 atoms, 16 k-points, bands at 18 k-points, cell with vacuum): 11 s on 4 vCPUs (AMD EPYC).", "r²SCAN+rVV10 single point with band energies (10 atoms, 16 k-points, bands at 30 k-points, cell with vacuum): 5 s on 16 vCPUs (AMD EPYC).", "HSE06 single point with band energies (10 atoms, 32 k-points, bands at 2 k-points, cell with vacuum): 37 s on 32 vCPUs (AMD EPYC).", "HSE06 single point with band energies (10 atoms, 4×4×4 k-mesh, bands at 3 k-points): 32 s on 16 vCPUs (AMD EPYC).", "Together these used 39 vCPU-minutes."]}}